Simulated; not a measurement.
{"formula": "Cs2HgBrCl3", "space_group": "Immm", "property": "orbital make-up of the electronic states", "method": {"name": "r²SCAN+rVV10, with Löwdin's projections of the states", "program": "our DFT code", "known_error": "In our tests on 61 crystals, our DFT code and VASP agreed within 0.05 eV on a centre and 1 point on a share nine times in ten, but another choice of orbitals often changes a share by 10 to 60% of itself, and typically moves a centre by 0.1 eV, or by 0.3 for an early metal's d and 0.7 for a metal's p."}, "notes": ["Our DFT code projects the states on free atoms' orbitals, made orthogonal by Löwdin's method, and our own script averages over energy, so counts and shares are approximate.", "A shell's centre is the mean energy of the middle 80% of its filled states, over all its element's atoms, and its marks are the means around their 10% and 90% points. Its count includes its share of the bonds, so a formally empty shell has one too.", "Energies are from the valence-band top, and states are counted down to −17 eV. A shell may have gaps between its marks, so its centre is a mean and needn't be a level. Weight in a distant band can pull a mark far out, and the centre too.", "The shares of the highest filled and the lowest empty state are means over any states that are degenerate with them. Those within 0.3 eV can differ, since a flatter band nearby can outweigh that state.", "The empty d shell of Cs isn't projected on, so the other atoms' shares take in part of that weight.", "These states are calculated without spin–orbit coupling, which would split Br 4p, Cs 5p and Hg 5d.", "The remaining notes are on the crystal's structure and ground state.", "The gap of a halide in r²SCAN+rVV10 is typically 25 to 35% too narrow, by our tests."], "caution": "Some of these results are doubtful; see the notes after them.", "structure": {"cell": {"a": 5.377, "b": 5.48, "c": 16.886}, "sites": [["Cs", "4i", 0, 0, 0.358], ["Hg", "2a", 0, 0, 0], ["Br", "2d", 0.5, 0, 0.5], ["Cl", "2b", 0, 0.5, 0.5], ["Cl", "4i", 0, 0, 0.1563]], "relaxed_in": "r²SCAN+rVV10", "starting_structure": "a calculated one from the Alexandria database"}, "values": {"filled_shells": {"Cs 5p": {"electrons_per_atom": 6.0, "centre_eV": -7.13, "lower_mark_eV": -7.3, "upper_mark_eV": -7.0}, "Hg 5d": {"electrons_per_atom": 10.0, "centre_eV": -5.83, "lower_mark_eV": -6.4, "upper_mark_eV": -4.3}, "Br 4p": {"electrons_per_atom": 5.6, "centre_eV": -1.87, "lower_mark_eV": -4.7, "upper_mark_eV": -1.0}, "Cl 3p": {"electrons_per_atom": 5.7, "centre_eV": -1.83, "lower_mark_eV": -3.7, "upper_mark_eV": -1.1}}, "shares_within_0.3_eV_of_the_valence_band_top_percent": {"Br 4p": 43, "Cl 3p": 38, "Hg 5d": 17, "the rest": 2}, "shares_within_0.3_eV_of_the_conduction_band_bottom_percent": {"Cl 3p": 34, "Hg 5d": 2, "Br 4p": 1, "the rest": 63}, "shares_of_the_highest_filled_state_percent": {"Br 4p": 44, "Cl 3p": 37, "Hg 5d": 18, "the rest": 1}, "shares_of_the_lowest_empty_state_percent": {"Cl 3p": 33, "Hg 5d": 2, "the rest": 65}}, "ground_state": {"method": "r²SCAN+rVV10", "program": "our DFT code", "energy_above_hull_meV_per_atom": 25, "magnetic_order": "none"}, "notes_on_the_results": {"notes": ["The highest energy at which Cs 5p holds most of the states is −7.02 eV, and the next band begins 0.35 eV above that.", "The rest of the states lies in shells that aren't named, such as most elements' outer s, or in no orbital, as between the atoms. At the conduction-band bottom it is so large that the named shells are a poor description. Most metals' empty p shells aren't projected on, so their neighbours' counts and shares take in part of that weight."]}, "run_times": {"this_property": ["Our DFT code, r²SCAN+rVV10 single point with density of states (7 atoms, 5×5×5 k-mesh, 11×11×11 k-mesh for the density of states): 32 s on 16 vCPUs (Intel Xeon)."]}}